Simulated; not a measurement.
{"material": "amorphous Si₈₅Mg₁₅ oxynitride with 79% N", "family": "silicate glasses and oxynitrides", "design": {"base": "Si", "second": "Mg", "second_percent": 15, "third": null, "third_percent": 0, "fourth": null, "fourth_percent": 0, "nitrogen": 79}, "nominal_atomic_percent": {"Mg": 6.45, "N": 45.04, "O": 11.97, "Si": 36.54}, "method": "One cell of this glass, which learned potentials quenched from the melt and DFT then relaxed. One cell's values scatter about the glass's. Springs kept the hot anions from pairing. So fast a quench leaves more disorder than a real glass has, and the composition may really crystallise or unmix. VASP then calculated the cells in r²SCAN+rVV10 at one k-point, without spin. A cell counts as relaxed if no force is over 0.15 eV/Å. A learned potential proposes how the ions follow a strain or a field, and directions in which it slides are pinned. That can leave one cell's modulus a fifth too high. The moduli are Voigt's averages, an upper bound. Neighbours are counted within 1.32 times the cation's usual distance to its three nearest anions, and their means are over the cations. The mean bond length averages each kind of bond's median. The formation energy is from the elements' crystals and molecules, whose runs had their own cutoff and k-meshes, with no correction. The electrons' responses are plain r²SCAN's. The spectrum is of independent electrons on a finer mesh, with the empty bands raised by HSE06's shift. Tauc's line is fitted where α is 30,000 to 200,000 per cm, and no gap is given where it ends well below the cells' lowest transitions. The index is at 633 nm, from ε∞ in a finite field, with that spectrum's dispersion.", "check_against_measurements": {"summary": "Against measurements on dense films and bulk glasses of oxides and oxynitrides, this method's mean error, and its root-mean-square error in a change, were: density 1% low and 5% (45 cases); Young's modulus 18% low and 21% (29 cases); index 1% high and 3% (34 cases); dielectric constant κ 3% low and 37% (76 cases); Tauc gap 13% low and 23% (31 cases, and 1 with no value). Over amorphous materials of all sorts, they were 1% high and 2% for 50 bond lengths, and 1% high and 13% for 53 coordination numbers. No formation energy or thermal conductivity was compared.", "properties": {"density": {"bar": "met", "least_change_taken_as_resolved": "12%"}, "Young's modulus": {"bar": "missed, with an error in a change of 21% (23% among films), against a bar of 11% and 64% for predicting no change", "least_change_taken_as_resolved": "26%"}, "refractive index": {"bar": "missed, with an error in a change of 4.1% among films, against a bar of 3.5% and 19% for predicting no change", "least_change_taken_as_resolved": "7%"}, "dielectric constant κ": {"bar": "missed, with an error in a change of 37% (45% among films), against a bar of 15% and 90% for predicting no change", "least_change_taken_as_resolved": "45%"}, "Tauc gap": {"bar": "missed, with an error in a change of 23%, against a bar of 9% and 39% for predicting no change", "least_change_taken_as_resolved": "26%"}, "mean bond length": {"bar": "missed, with an error in a change of 2.7% among films, against a bar of 2% and 22% for predicting no change", "least_change_taken_as_resolved": "4%"}, "mean coordination number": {"bar": "missed, with an error in a change of 13% (15% among films), against a bar of 10% and 69% for predicting no change", "least_change_taken_as_resolved": "17%"}}}, "atoms_in_the_cell": {"Mg": 6, "N": 44, "O": 12, "Si": 36}, "density_g_per_cm3": 2.962, "youngs_modulus_gpa": 219.278, "mean_coordination": 4.143, "mean_bond_length_angstrom": 1.797, "formation_energy_ev_per_atom": -1.457, "bulk_modulus_gpa": 145.69, "shear_modulus_gpa": 87.771, "failures": [], "structure_from_the_learned_potential": {"cubic_cell_side_angstrom": 10.332, "positions_angstrom": {"Mg": [[8.594, 2.683, 7.186], [1.666, 4.686, 10.231], [5.959, 1.246, 1.498], [6.455, 3.591, 10.074], [5.4, 2.69, 7.151], [1.193, 3.904, 2.93]], "N": [[4.736, 2.856, 0.951], [4.786, 3.849, 8.783], [5.807, 9.647, 2.501], [4.477, 1.134, 8.719], [9.024, 4.574, 5.588], [0.758, 0.677, 4.106], [9.359, 3.209, 3.085], [2.69, 7.602, 1.248], [7.773, 4.526, 8.039], [6.916, 1.299, 7.299], [7.267, 5.058, 3.374], [0.769, 8.15, 10.016], [10.26, 8.216, 7.771], [6.379, 3.901, 5.672], [5.11, 6.108, 4.823], [6.946, 2.2, 2.986], [5.07, 6.943, 2.474], [6.457, 9.175, 8.739], [2.613, 2.144, 2.582], [1.071, 0.023, 1.404], [9.756, 2.064, 8.724], [7.469, 7.829, 3.714], [8.177, 4.378, 0.42], [2.127, 8.647, 6.171], [2.231, 2.47, 10.059], [2.882, 5.882, 9.164], [9.969, 7.826, 5.106], [9.066, 9.878, 9.555], [3.401, 10.014, 3.931], [8.708, 0.055, 2.929], [7.328, 8.457, 1.029], [0.24, 8.367, 2.533], [3.661, 4.347, 6.474], [3.565, 8.679, 8.846], [4.735, 3.645, 3.744], [8.442, 7.034, 9.373], [0.084, 5.615, 3.721], [5.022, 6.683, 7.604], [2.926, 4.925, 2.173], [5.052, 7.35, 10.272], [7.318, 6.796, 6.142], [7.016, 1.405, 9.982], [4.874, 8.554, 5.288], [1.565, 0.268, 8.714]], "O": [[5.966, 0.59, 4.901], [10.282, 5.465, 9.133], [2.955, 1.929, 5.35], [0.422, 4.078, 1.154], [3.407, 0.232, 0.503], [7.903, 9.398, 5.923], [1.309, 3.868, 5.133], [1.663, 2.863, 7.528], [8.419, 1.589, 5.199], [9.269, 1.847, 0.95], [1.005, 6.112, 6.472], [2.39, 7.227, 3.837]], "Si": [[8.464, 1.714, 3.508], [5.172, 8.046, 8.719], [2.363, 1.064, 4.033], [4.781, 4.537, 5.201], [7.576, 5.077, 6.458], [4.011, 2.633, 9.721], [3.827, 3.466, 2.29], [2.407, 3.207, 6.161], [4.041, 5.252, 8.095], [2.244, 1.246, 1.124], [8.884, 4.701, 3.805], [9.292, 3.451, 1.278], [7.541, 9.168, 2.573], [1.092, 1.933, 8.754], [7.288, 0.553, 5.855], [7.851, 8.608, 9.732], [8.544, 5.268, 9.369], [3.28, 7.319, 9.967], [8.264, 7.958, 5.258], [3.242, 10.279, 9.173], [6.233, 0.596, 8.692], [0.774, 7.805, 6.415], [5.097, 9.816, 4.096], [3.346, 6.54, 2.459], [0.309, 9.439, 8.926], [6.436, 3.526, 3.815], [1.291, 8.615, 1.214], [5.655, 8.093, 1.337], [5.566, 7.16, 6.059], [3.141, 8.61, 4.948], [6.295, 6.482, 3.575], [0.521, 7.278, 3.738], [8.749, 1.229, 9.851], [10.129, 7.103, 9.069], [0.109, 10.127, 2.882], [0.302, 5.126, 5.443]]}}, "structure_relaxed_by_dft": {"cubic_cell_side_angstrom": 10.329, "positions_angstrom": {"Mg": [[8.598, 2.686, 7.169], [1.641, 4.673, 10.194], [5.967, 1.243, 1.506], [6.448, 3.581, 10.104], [5.407, 2.708, 7.152], [1.196, 3.895, 2.925]], "N": [[4.728, 2.846, 0.96], [4.781, 3.847, 8.786], [5.797, 9.639, 2.505], [4.474, 1.137, 8.717], [9.025, 4.558, 5.583], [0.741, 0.673, 4.113], [9.374, 3.201, 3.08], [2.692, 7.596, 1.252], [7.77, 4.523, 8.028], [6.912, 1.307, 7.3], [7.275, 5.05, 3.374], [0.774, 8.143, 10.011], [10.25, 8.212, 7.768], [6.381, 3.905, 5.662], [5.107, 6.109, 4.818], [6.961, 2.201, 2.982], [5.074, 6.944, 2.474], [6.449, 9.174, 8.734], [2.599, 2.144, 2.586], [1.074, 0.018, 1.41], [9.748, 2.068, 8.716], [7.476, 7.826, 3.705], [8.175, 4.369, 0.421], [2.136, 8.636, 6.189], [2.227, 2.466, 10.055], [2.872, 5.874, 9.158], [9.966, 7.839, 5.096], [9.06, 9.879, 9.552], [3.395, 10.014, 3.938], [8.702, 0.053, 2.928], [7.32, 8.466, 1.019], [0.235, 8.358, 2.527], [3.662, 4.345, 6.474], [3.562, 8.675, 8.843], [4.736, 3.626, 3.748], [8.439, 7.028, 9.37], [0.083, 5.614, 3.719], [5.024, 6.677, 7.6], [2.928, 4.923, 2.194], [5.047, 7.346, 10.268], [7.319, 6.791, 6.127], [7.011, 1.408, 9.983], [4.877, 8.558, 5.297], [1.56, 0.27, 8.711]], "O": [[5.969, 0.595, 4.894], [10.275, 5.456, 9.13], [2.948, 1.923, 5.347], [0.426, 4.096, 1.157], [3.401, 0.228, 0.498], [7.895, 9.401, 5.925], [1.32, 3.868, 5.123], [1.671, 2.862, 7.527], [8.419, 1.597, 5.201], [9.281, 1.849, 0.941], [1.0, 6.116, 6.465], [2.391, 7.235, 3.839]], "Si": [[8.478, 1.711, 3.505], [5.17, 8.04, 8.714], [2.35, 1.061, 4.033], [4.777, 4.539, 5.195], [7.576, 5.076, 6.449], [4.007, 2.631, 9.723], [3.823, 3.46, 2.296], [2.413, 3.207, 6.157], [4.041, 5.253, 8.097], [2.238, 1.243, 1.125], [8.889, 4.689, 3.797], [9.296, 3.452, 1.276], [7.538, 9.165, 2.568], [1.087, 1.931, 8.746], [7.286, 0.561, 5.856], [7.847, 8.607, 9.723], [8.526, 5.265, 9.365], [3.267, 7.311, 9.965], [8.26, 7.962, 5.251], [3.24, 10.274, 9.161], [6.225, 0.601, 8.692], [0.769, 7.813, 6.41], [5.092, 9.815, 4.1], [3.356, 6.537, 2.464], [0.302, 9.44, 8.92], [6.436, 3.517, 3.815], [1.291, 8.606, 1.214], [5.646, 8.098, 1.333], [5.567, 7.157, 6.055], [3.142, 8.618, 4.96], [6.305, 6.478, 3.57], [0.519, 7.275, 3.735], [8.742, 1.232, 9.844], [10.127, 7.097, 9.065], [0.103, 10.116, 2.88], [0.302, 5.119, 5.44]]}}, "run_times": ["melt and quench on the learned potential PET-MAD-S 1.6 (with VASP's single points, to correct its pressure), 6 runs (98 to 102 atoms): 6,856 to 10,928 s each on 4 vCPUs (AMD EPYC).", "r²SCAN+rVV10 relaxation in VASP, 6 runs (98 to 102 atoms): 195 to 355 s each on 16 vCPUs (AMD EPYC, Intel Xeon).", "r²SCAN response to a field in VASP, 4 runs (98 to 102 atoms): 616 to 1,294 s each on 16 vCPUs (AMD EPYC).", "r²SCAN+rVV10 force constants in VASP, 4 runs (98 to 102 atoms): 480 to 744 s each on 16 vCPUs (AMD EPYC).", "r²SCAN+rVV10 elastic constants in VASP, 6 runs (98 to 102 atoms): 547 to 704 s each on 16 vCPUs (AMD EPYC, Intel Xeon).", "HSE06 levels in VASP, 4 runs (98 to 102 atoms): 75 to 144 s each on 16 vCPUs (AMD EPYC, Intel Xeon).", "r²SCAN optical spectrum in VASP, 4 runs (98 to 102 atoms): 301 to 722 s each on 16 vCPUs (AMD EPYC, Intel Xeon)."]}